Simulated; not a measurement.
{"formula": "CsRb4K3I8", "space_group": "R-3m", "property": "lattice thermal conductivity", "of": {"temperature_K": 600}, "method": {"name": "the phonons' Boltzmann equation with three-phonon, four-phonon and isotope scattering, and wave-like tunnelling between branches, on forces from r²SCAN+rVV10", "program": "The DFT code, phono3py 4.13 and FourPhonon 1.3, with our own scripts for the force constants", "known_error": "In our tests near 300 K, some in PBEsol, crystals that were too anharmonic for this method or had imaginary modes came out at 0.3 to 4 times the measured value."}, "notes": ["Cs and Rb are ordered here on sites with like surroundings, over which a real sample may mix them at random. The conductivity is the ordered model's. Scattering by disorder is left out, so the disordered alloy's may be several times lower, above all where it mixes unlike masses.", "An element's sites are numbered in the order in which the structure lists them.", "Wavevectors q are in the reciprocal axes of the conventional cell.", "The values leave out spin–orbit coupling.", "The remaining notes are on the crystal's structure and ground state.", "The gap of a halide in r²SCAN+rVV10 is typically 25 to 35% too narrow, by our tests.", "With spin–orbit coupling a gap in r²SCAN+rVV10 is usually too narrow, so it needn't be nearer the real one than the gap without."], "caution": "Some of these results are doubtful; see the notes after them.", "values": {"conductivity_W_per_m_K": null}, "structure": {"cell": {"a": 10.259, "c": 25.094}, "sites": [["Cs", "3a", 0, 0, 0], ["Rb", "3b", 0, 0, 0.5], ["Rb", "9d", 0.5, 0, 0.5], ["K", "9e", 0.5, 0, 0], ["I", "6c", 0, 0, 0.2538], ["I", "18h", 0.1606, 0.8394, 0.5844]], "relaxed_in": "r²SCAN+rVV10", "starting_structure": "a calculated one from the Alexandria database"}, "ground_state": {"method": "r²SCAN+rVV10", "program": "dft", "energy_above_hull_meV_per_atom": 13, "magnetic_order": "none"}, "notes_on_the_results": {"notes": ["The conductivity isn't settled, since in displacements as large as thermal motion's at 600 K the cubic forces are 49.4% of the harmonic ones, and we trust force constants of the lattice at rest only up to 30%. The fitted force constants give no imaginary phonon.", "Its phonons' widths are on average 16.8% of their frequencies, counting none as over 100%, where we trust this perturbation theory only up to 8%. Without four-phonon scattering, whose calculated rates are unsure once they are so high, the mean width would be 5.4%. The solution itself came to 0.62 W/(m K), as a mean over directions. That and the figures below may be far off, and count as no values. In our tests, crystals that were too anharmonic mostly came out at 0.4 to 0.9 times their measured conductivities, but CuI at 4 times. The force constants were fitted to the forces in 84 randomly displaced supercells, with Born charges found by perturbation theory with r²SCAN.", "By direction, the solution came to 0.60 W/(m K) in the plane of a and b, and 0.66 along c.", "The heat capacity is 0.87 MJ/(m³ K). In displacements as large as classical thermal motion's, the cubic forces are 49% of the harmonic ones. The strongest bonds set that figure, which says little of a loosely held atom. Over all the modes, most of which carry little heat, the phonons' widths are on average 16.8% of their frequencies, and would be 5.4% without four-phonon scattering. Four-phonon collisions make 32% of the scattering of those that carry the heat.", "Half of the heat is carried by phonons below 26 cm⁻¹, and nine tenths below 51, in a spectrum that reaches 124. Half is carried by free paths of over 5.3 nm, in modes that hold 4.5% of the heat capacity. Half is carried by phonons that are faster than 1.5 km/s, and half by those that live longer than 3.6 ps. These medians follow whichever modes still carry the heat, so more scattering can raise them.", "By frequency, in steps of 10 cm⁻¹ from zero, the shares of the heat are 10, 21, 33, 19, 6 and 6%, with 5% above 60. By branch, counted from the lowest at each wavevector, the first 6 carry 22, 16, 13, 7, 6 and 5%, and the other 42 together 30%.", "These are the 8 modes with the largest shares of the heat on this mesh of 441 wavevectors, each with its number of equivalent wavevectors, its frequency, speed and lifetime, and their joint share: branch 1 at q = (0, 1/7, 1/3), ×6, 6 cm⁻¹, 0.97 km/s, 74 ps, 1.9%; branch 2 at q = (0, 1/7, 1/3), ×6, 7 cm⁻¹, 0.92 km/s, 62 ps, 1.4%; branch 3 at q = (0, 0, 1/3), ×2, 10 cm⁻¹, 2.2 km/s, 32 ps, 1.4%; branch 1 at q = (1/7, 1/7, 0), ×6, 9 cm⁻¹, 0.91 km/s, 60 ps, 1.2%; branch 2 at q = (1/7, 0, 0), ×6, 8 cm⁻¹, 2.0 km/s, 8.5 ps, 1.2%; branch 2 at q = (1/7, 1/7, 1/3), ×12, 15 cm⁻¹, 2.4 km/s, 4.4 ps, 1.1%; branch 1 at q = (1/7, 0, 1/3), ×6, 8 cm⁻¹, 2.0 km/s, 9.6 ps, 1.1%; branch 3 at q = (1/7, 0, 0), ×6, 14 cm⁻¹, 2.9 km/s, 3.9 ps, 1.0%. The modes nearest Γ also stand for the longer waves that the mesh misses, so their shares, and those of the lowest frequencies, depend on the mesh. The four-phonon rates are sampled at random, so the lifetime and share of a mode that is scattered mostly that way can be far off.", "It would be 41% higher without four-phonon scattering, the same with one isotope of each element, and the same by relaxation times, which treat every collision as resisting the flow. Tunnelling between modes gives 31% of it, or 0.20 W/(m K), which is left out of the shares of the heat above. Our own correction for the longest sound waves, which phono3py's mesh samples poorly, gives 3% of the conductivity. In grains of 100 nm, whose walls scatter every phonon, it is 0.58 W/(m K), or 94% as much. That includes 0.19 W/(m K) of tunnelling, which was calculated again with the walls' scattering added to the modes' widths. Of the heat in those grains, tunnelling aside, half is carried below 27 cm⁻¹ and nine tenths below 53, and the lowest three branches carry 48%. With tunnelling, the conductivity within such a grain is 0.57 W/(m K) along a, 0.57 along b and 0.60 along c. Tunnelling isn't calculated again for the mean values without four-phonon scattering and with one isotope of each element, but is held at 0.20 W/(m K).", "By the fitted force constants, the lowest optical mode at Γ is 22 cm⁻¹, with 59% of its kinetic energy on I (33% on I2 and 26% on I1), 19% on Cs and 19% on Rb; and the lowest mode of the waves that double the cell, at q = (0, 1/2, 1), is 17 cm⁻¹, with 57% of its kinetic energy on I (57% on I2), 20% on Cs and 19% on Rb (12% on Rb1). Under 40 cm⁻¹ the fit can be off by tens of cm⁻¹, and can hide a weak instability. A mode can be low because its atoms are heavy, so these shares needn't show which atom is held most loosely.", "At 600 K its phonons are strongly damped. Heat then also shifts their frequencies, which is left out, and can change the value by a third or more. This cell is nearly made up of copies of a smaller one, whose branches it folds together, so tunnelling's share isn't settled. In our test, on structures that a learned potential relaxed and with its forces, practically pure MgO, Si and AlN in cells of 16 to 64 atoms got 11 to 25% less conductivity than in their own cells, and up to 22% of it counted as tunnelling, against under 1%.", "A separate calculation of its harmonic spectrum, by frozen waves, found no imaginary mode at its own wavevectors."]}, "run_times": {"this_property": ["Drawing of randomly displaced supercells: 1 s on 4 vCPUs (Intel Xeon).", "r²SCAN+rVV10 single point, 88 runs: from 11 s (48 atoms, 2 k-points) to 8.7 min (48 atoms, 4 k-points) on 16 vCPUs (Intel Xeon), summing to 51 min.", "r²SCAN DFPT permittivity and Born charges with their ground state (16 atoms, 16 k-points, further k-points of its own for the field's response): 63 s on 16 vCPUs (Intel Xeon).", "phono3py and FourPhonon, phonon Boltzmann transport with three-phonon scattering and randomly sampled four-phonon processes, after a fit of force constants to given forces (16 atoms, 441 three-phonon q-points): 1.9 min on 16 vCPUs (AMD EPYC).", "Together these used 15 vCPU-hours."]}}